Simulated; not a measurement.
{"formula": "SnSiO3", "space_group": "R-3", "property": "Seebeck coefficient against doping and temperature", "of": {"carriers": "electrons"}, "method": {"name": "Boltzmann equation at a constant relaxation time, on r²SCAN's bands with spin–orbit coupling and without rVV10", "program": "The DFT code and BoltzTraP2 26.3.1", "known_error": "In our only tests with gaps over 1 eV in r²SCAN, on three oxides and TiCoSb, whose gaps reach 2.2 eV, it fell short of all 14 measured coefficients, typically by a third."}, "notes": ["BoltzTraP2 interpolated the bands from 324 k-points that symmetry leaves distinct, and misses further points near the edges by about 1 meV.", "Each mass is that of one parabolic band with as many electrons and the same conductivity or Seebeck coefficient.", "The values without an axis are for grains of all orientations side by side.", "While one sign of carrier conducts, the coefficient depends on how the relaxation time changes with energy, and not on its length. The second set of values has scattering in proportion to the density of states, which in doped crystals missed measurements by more, nearly always falling short, and sometimes had the wrong sign.", "The highest power factor is sought among the dopings of 10¹⁷ to 10²¹ per cm³ that give the coefficient the carriers' own sign, and leave the Fermi level within 0.5 eV of the gap.", "Doping only moves the Fermi level in the static crystal's bands, which is crude at 10²¹ per cm³. Phonon drag and polarons are left out, and whether the crystal can be so doped or so heated isn't calculated.", "The remaining notes are on the crystal's structure and ground state.", "The gap in r²SCAN+rVV10 is typically 20 to 30% too narrow, by our tests."], "caution": "The crystal's structure or ground state is in some doubt; see the notes after the results.", "structure": {"cell": {"a": 4.69, "c": 20.961}, "sites": [["Sn", "6c", 0, 0, 0.1043], ["Si", "6c", 0, 0, 0.3333], ["O", "18f", 0.0003, 0.3714, 0.0466]], "relaxed_in": "r²SCAN+rVV10", "starting_structure": "a calculated one from the Open Quantum Materials Database"}, "values": {"net_doping_per_cm3": [1e+18, 1e+19, 1e+20, 1e+21], "seebeck_coefficient_microvolt_per_K": {"300 K": [-631, -433, -236, -59], "600 K": [-693, -494, -296, -105], "900 K": [-728, -529, -331, -136]}, "seebeck_coefficient_with_scattering_by_density_of_states_microvolt_per_K": {"300 K": [-619, -421, -228, -57], "600 K": [-687, -488, -291, -100], "900 K": [-721, -523, -325, -129]}, "seebeck_coefficient_by_axis_microvolt_per_K": {"a": {"300 K": [-632, -434, -236, -59], "600 K": [-693, -494, -296, -104], "900 K": [-728, -529, -331, -135]}, "c": {"300 K": [-624, -426, -230, -59], "600 K": [-691, -492, -295, -107], "900 K": [-730, -532, -334, -142]}}, "conductivity_over_relaxation_time_1e18_per_ohm_m_s": {"300 K": [0.031, 0.31, 3.1, 30], "600 K": [0.03, 0.3, 3.0, 29], "900 K": [0.029, 0.29, 2.9, 29]}, "conductivity_over_relaxation_time_by_axis_1e18_per_ohm_m_s": {"a": {"300 K": [0.043, 0.43, 4.3, 41], "600 K": [0.042, 0.42, 4.2, 41], "900 K": [0.041, 0.41, 4.1, 40]}, "c": {"300 K": [0.0066, 0.066, 0.64, 6.0], "600 K": [0.0062, 0.062, 0.61, 5.9], "900 K": [0.0061, 0.061, 0.61, 6.0]}}, "fermi_level_above_the_conduction_band_bottom_eV": {"300 K": [-0.13, -0.07, -0.01, 0.13], "600 K": [-0.31, -0.19, -0.06, 0.12], "900 K": [-0.5, -0.32, -0.13, 0.1]}, "conductivity_mass_in_electron_masses": {"300 K": [0.92, 0.92, 0.92, 0.95], "600 K": [0.94, 0.94, 0.94, 0.96], "900 K": [0.96, 0.96, 0.96, 0.98]}, "seebeck_mass_in_electron_masses": {"300 K": [2.9, 2.9, 2.8, 2.0], "600 K": [2.3, 2.3, 2.3, 1.9], "900 K": [2.0, 2.0, 2.0, 1.8]}, "highest_power_factor_over_relaxation_time_1e10_W_per_m_K2_s": {"300 K": 19, "600 K": 38, "900 K": 55}, "doping_at_that_power_factor_per_cm3": {"300 K": 2e+20, "600 K": 4e+20, "900 K": 7e+20}, "seebeck_coefficient_at_that_power_factor_microvolt_per_K": {"300 K": -165, "600 K": -169, "900 K": -170}, "gap_of_these_bands_eV": 1.86}, "ground_state": {"method": "r²SCAN+rVV10", "program": "dft", "energy_above_hull_meV_per_atom": 50, "magnetic_order": "none"}, "notes_on_the_results": {"notes": ["The bands have a gap of 1.86 eV, against a gap of 1.87 eV without spin–orbit coupling.", "Within 0.3 eV of their bottom, the conduction bands have minima at a point near k = (0.32, 0.29, 0.41) (2 valleys). Here k is in the reciprocal axes of the conventional cell. Valleys with a barrier of under 15 meV between them count as one.", "The remaining notes are on the crystal's structure and ground state.", "Another structure of this formula, one from the Materials Project in space group P2/c, lies 12 meV per atom below the crystal."]}, "run_times": {"this_property": ["r²SCAN single point, 2 runs (10 atoms): 7 s (81 k-points) and 10 s (320 k-points) on 4 vCPUs (AMD EPYC).", "r²SCAN single point with band energies, 3 runs (10 atoms, 81 k-points): from 8 s (bands at 41 k-points) to 11 s (bands at 38 k-points) on 4 vCPUs (AMD EPYC), summing to 29 s.", "r²SCAN+SOC single point with band energies, 3 runs (10 atoms, 81 k-points): from 9 s (bands at 56 k-points) to 27 s (bands at 163 k-points) on 16 vCPUs, summing to 50 s.", "BoltzTraP2, band interpolation and Boltzmann transport (10 atoms, 3 bands, 324 irreducible k-points): 5 s on 4 vCPUs (Intel Xeon).", "BoltzTraP2, band interpolation and search for valleys (10 atoms, 3 bands, 324 irreducible k-points): 3 s on 4 vCPUs (Intel Xeon).", "Together these used 17 vCPU-minutes."]}}